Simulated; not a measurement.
{"formula": "Mg3Pd20Si6", "space_group": "Fm-3m", "property": "electric field gradients and quadrupole couplings", "method": {"name": "r²SCAN", "program": "dft", "known_error": "In our tests on 74 crystals, 83 quadrupole couplings of various elements lay typically 10% from the measured ones, and within 25% four times in five, though small ones can be far off."}, "caution": "Some of these results are doubtful; see the notes after them.", "values": {"sites": null}, "structure": {"cell": {"a": 12.059}, "sites": [["Mg", "4a", 0, 0, 0], ["Mg", "8c", 0.25, 0.25, 0.25], ["Pd", "32f", 0.3804, 0.3804, 0.3804], ["Pd", "48h", 0, 0.1707, 0.1707], ["Si", "24e", 0.2708, 0, 0]], "relaxed_in": "r²SCAN", "starting_structure": "a guess, made by putting other elements into another crystal's structure, and relaxing or resizing it with learned potentials"}, "ground_state": {"method": "r²SCAN", "program": "dft", "energy_above_hull_meV_per_atom": 6, "magnetic_order": "none"}, "notes_on_the_results": {"notes": ["The gradients are for atoms at rest. Vzz is the tensor's principal value of largest size, in 10²¹ V/m², and η its asymmetry. C_Q is the size of eQVzz/h, for ¹⁰⁵Pd, which has spin 5/2 and Q = +660 mb (Stone, IAEA, INDC(NDS)-0833, 2021). A site's number counts its element's sites in the structure's order. None is given as a value, since a gradient at Pd didn't settle.", "At Pd1, Vzz = +2.73 along ⟨111⟩ and η = 0, so ¹⁰⁵Pd has C_Q = 43.6 MHz and its highest NQR line at 13.1 MHz.", "The gradient at Pd2 didn't settle, since its Vzz of about +2.01 changes by 0.53 on a coarser mesh of k-points.", "By Löwdin's projections, Pd1's d orbitals hold 9.36 electrons, and dxy + dx²−y² − (dxz + dyz)/2 − dz² is −0.15, with z along the axis of Vzz. These counts move charge from anions to cations, so they compare only between sites with like neighbours, and to about 0.03 electron. A positive imbalance makes Vzz more positive, but uneven p orbitals, which aren't counted, often outweigh it.", "Vzz at other sites: Mg1 0 by symmetry, Mg2 0 by symmetry, Si +1.71.", "At another element's site that isn't called unsure, a coarser mesh of k-points may change the gradient by up to a quarter, or by 0.04 × 10²¹ V/m² where it is small."]}, "run_times": {"this_property": ["r²SCAN single point with electric field gradients (29 atoms, 6×6×6 k-mesh): 20 s on 16 vCPUs (Intel Xeon).", "r²SCAN single point with electric field gradients (29 atoms, 5×5×5 k-mesh): 38 s on 4 vCPUs (Intel Xeon).", "r²SCAN single point (29 atoms, 6×6×6 k-mesh): 32 s on 16 vCPUs (Intel Xeon).", "Together these used 16 vCPU-minutes."]}}